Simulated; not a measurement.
{"formula": "Ga4Bi", "space_group": "Imma", "property": "orbital make-up of the electronic states", "method": {"name": "r²SCAN, with Löwdin's projections of the states", "program": "our DFT code", "known_error": "In our tests on 61 crystals, our DFT code and VASP agreed within 0.05 eV on a centre and 1 point on a share nine times in ten, but another choice of orbitals often changes a share by 10 to 60% of itself, and typically moves a centre by 0.1 eV, or by 0.3 for an early metal's d and 0.7 for a metal's p."}, "notes": ["Our DFT code projects the states on free atoms' orbitals, made orthogonal by Löwdin's method, and our own script averages over energy, so counts and shares are approximate.", "A shell's centre is the mean energy of the middle 80% of its filled states, over all its element's atoms, and its marks are the means around their 10% and 90% points. Its count includes its share of the bonds, so a formally empty shell has one too.", "Energies are from the Fermi level, and states are counted down to −17 eV. A shell may have gaps between its marks, so its centre is a mean and needn't be a level. Weight in a distant band can pull a mark far out, and the centre too.", "Densities of states are of both spins, and are converged to about 5%, except beside narrow peaks and in dips. Those at the Fermi level are averaged over about 0.1 eV, so beside a steep edge they take in its tail.", "The rest of the states lies in shells that aren't named, such as most elements' outer s, or in no orbital, as between the atoms.", "These states are calculated without spin–orbit coupling, which would split Bi 6p."], "structure": {"cell": {"a": 3.768, "b": 7.859, "c": 14.29}, "sites": [["Ga", "4a", 0, 0, 0], ["Ga", "4e", 0, 0.25, 0.4268], ["Ga", "8h", 0, 0.0704, 0.1824], ["Bi", "4e", 0, 0.25, 0.628]], "relaxed_in": "r²SCAN", "starting_structure": "a calculated one from the Alexandria database"}, "values": {"filled_shells": {"Ga 4s": {"electrons_per_atom": 1.2, "centre_eV": -5.52, "lower_mark_eV": -9.7, "upper_mark_eV": -1.2}, "Ga 4p": {"electrons_per_atom": 1.8, "centre_eV": -4.11, "lower_mark_eV": null, "upper_mark_eV": -0.7}, "Bi 6s": {"electrons_per_atom": 1.8, "centre_eV": -10.56, "lower_mark_eV": -12.4, "upper_mark_eV": -4.5}, "Bi 6p": {"electrons_per_atom": 2.8, "centre_eV": -2.82, "lower_mark_eV": -7.1, "upper_mark_eV": -0.5}}, "states_at_the_fermi_level_per_eV_per_atom": 0.35, "mean_states_per_eV_per_atom_in_ranges_from_the_fermi_level": {"−1.5 to 0 eV": 0.44, "−0.3 to 0 eV": 0.38, "0 to 0.3 eV": 0.36, "0 to 1.5 eV": 0.41}, "shares_at_the_fermi_level_percent": {"Ga 4p": 51, "Bi 6p": 26, "Ga 4s": 19, "Bi 6s": 2, "the rest": 2}, "states_at_the_fermi_level_per_eV_per_atom_of_its_element": {"Ga 4s": 0.084, "Ga 4p": 0.22, "Bi 6s": 0.026, "Bi 6p": 0.46}}, "ground_state": {"method": "r²SCAN", "program": "our DFT code", "energy_above_hull_meV_per_atom": 162, "magnetic_order": "none"}, "notes_on_the_results": {"notes": ["Part of Ga 4p lies far down, among the s bands, which pull its lower mark down to −10.0 eV, so that isn't given as a value.", "Within 1.5 eV of the Fermi level the density of states, per eV and atom and averaged over about 0.1 eV, is highest (0.48) at −1.25 eV. Within 1.5 eV of the Fermi level it is lowest (0.34) at +0.30 eV."]}, "run_times": {"this_property": ["Our DFT code, r²SCAN single point with density of states (10 atoms, 10×10×10 k-mesh, 18×18×18 k-mesh for the density of states): 68 s on 16 vCPUs (AMD EPYC)."]}}